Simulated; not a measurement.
{"formula": "K3Cu2CoF9", "space_group": "P4/mmm", "property": "relaxed structure and formation energy", "method": {"name": "r²SCAN+U (U = 3 eV on Cu and 2.3 eV on Co)", "program": "dft", "known_error": "On oxides, oxysalts and halides of mono- and divalent Cu in our tests, each left out of the fit of its elements' energies, it missed measured formation enthalpies by 0.02 eV per atom on average. Its competing phases and elements may have used any of our builds. Put on one zero, their energies agreed within 0.13 meV per atom in nine of ten, but about one magnetic run in fifty ended in another state."}, "notes": ["A learned potential took the relaxation's first steps, and DFT finished it. No distortion of lower symmetry was looked for, except any that an order of spins or orbitals brings, so the crystal may be unstable against one.", "The hull is built from a list of measured and predicted phases of these elements, in the same method. Most of those were relaxed by a learned potential and then loosely by DFT, which in a few left the potential's cell as it was.", "The energies of the metals with a U, and of O₂, F₂ and Cl₂, each have a shift that is fitted to measured formation enthalpies.", "In our tests on fluorides of Cr and Co, the method favoured the metal's higher valence by about 0.2 eV per metal atom, which bears on the energy above the hull.", "A label such as K1 counts that element's sites, in the structure's order.", "The formation energy is relative to bcc K, Cu's fitted energy, Co's fitted energy and F₂'s fitted energy.", "Our list of phases has no other structure of this formula, so none was compared.", "Its gap is called direct or indirect in the zone of the magnetic cell, which is twice as large as the crystal's primitive cell and folds its bands.", "In our tests on five chlorides and bromides, the gap in r²SCAN with a U was up to 1.5 eV too narrow. We have tested no fluoride, whose gap may be several eV too narrow.", "r²SCAN+U can choose the wrong magnetic order, or give one to a crystal that really has none.", "Where Cu is beyond divalent, the gap and the moments can be false: r²SCAN with a U gave both to LaCuO₃, whose films are paramagnetic metals (Wang et al., arXiv:2504.07369, 2025)."], "caution": "Some of these results are doubtful; see the notes after them.", "values": {"formation_energy_eV_per_atom": -2.49, "energy_above_hull_meV_per_atom": 19, "band_gap_eV": 1.67, "gap_is_direct": true, "least_direct_gap_eV": 1.67, "density_g_per_cm3": 3.98, "volume_Å3_per_atom": 13.18, "magnetic_order": "antiferromagnetic", "kind_of_order_is_decided_in_this_method": true, "net_moment_μB_per_formula_unit": 0.0, "dimensions_of_bonding": 3, "is_polar": false, "nearest_neighbours_Å": {"Cu–F": 1.91, "Co–F": 2.02, "K–F": 2.79}, "neighbours": {"K1 and K2": "12 F at 2.79 to 2.91 Å [KF₁₂ cuboctahedron]", "Cu": "6 F (1 at 1.91, 1 at 1.92 and 4 at 2.06 Å) [CuF₆ octahedron]", "Co": "6 F (2 at 2.02 and 4 at 2.06 Å) [CoF₆ octahedron]", "F1 and F4": "2 Cu at 1.92 to 2.06 Å (180° apart) and 4 K at 2.79 to 2.91 Å", "F2": "2 Co at 2.06 Å (180° apart) and 4 K at 2.89 Å", "F3": "1 Cu at 1.91 Å, 1 Co at 2.02 Å (Cu–F–Co 180°) and 4 K at 2.91 Å"}, "shortest_distances_of_other_pairs_Å": {"K–Cu": 3.47, "K–Co": 3.55, "K–K": 3.81, "Cu–Cu": 3.84, "Cu–Co": 3.93}, "lowest_mixture_of_other_formulas": [{"formula": "KCuF3", "space_group": "I4/mcm", "share_of_atoms": 0.667, "formation_energy_eV_per_atom": -2.417, "structure_is_from": "the Materials Project"}, {"formula": "KCoF3", "space_group": "Pm-3m", "share_of_atoms": 0.333, "formation_energy_eV_per_atom": -2.694, "structure_is_from": "the Materials Project"}], "energy_above_that_mixture_meV_per_atom": 19}, "structure": {"cell": {"a": 4.11, "c": 11.703}, "sites": [["K", "1a", 0, 0, 0], ["K", "2g", 0, 0, 0.3259], ["Cu", "2h", 0.5, 0.5, 0.164], ["Co", "1d", 0.5, 0.5, 0.5], ["F", "1c", 0.5, 0.5, 0], ["F", "2e", 0, 0.5, 0.5], ["F", "2h", 0.5, 0.5, 0.3272], ["F", "4i", 0, 0.5, 0.1642]], "relaxed_in": "r²SCAN+U (U = 3 eV on Cu and 2.3 eV on Co)", "before_relaxation": {"source": "a calculated one, made by putting other elements into a structure from the Materials Project or the Crystallography Open Database and relaxing it with the learned potential PET-OMat", "space_group": "P4/mmm", "cell": {"a": 4.093, "c": 12.285}, "sites": [["K", "1a", 0, 0, 0], ["K", "2g", 0, 0, 0.3292], ["Cu", "2h", 0.5, 0.5, 0.1649], ["Co", "1d", 0.5, 0.5, 0.5], ["F", "1c", 0.5, 0.5, 0], ["F", "2e", 0, 0.5, 0.5], ["F", "2h", 0.5, 0.5, 0.3323], ["F", "4i", 0, 0.5, 0.1651]]}}, "notes_on_the_results": {"notes": ["Through its 6 F, Cu shares corners with 5 Cu (Cu–F–Cu 180°) and 1 Co. Through its 6 F, Co shares corners with 2 Cu and 4 Co (Co–F–Co 180°). That count leaves out K.", "Occupations of the d shells' natural orbitals, out of 1 for each spin, with U = 2.3 eV on Co and 3 eV on Cu: Cu, majority 1.00 × 3, 0.99 × 2 and minority 1.00 × 3, 0.99, 0.19; Co, majority 1.00 × 3, 0.99 × 2 and minority 1.00 × 2, 0.09 × 2, 0.03.", "The electrons with a U may settle in several states, and this is the lowest that a search found in this cell. The orbitals with a U have less symmetry than the starting structure, and the atoms were free to follow."]}, "run_times": {"relaxation_and_ground_state": ["The learned potential PET-OMat, first guess at the structure, which DFT may not use (15 atoms): 10 s on 4 vCPUs (AMD EPYC).", "r²SCAN+U single point, 6 runs (15 atoms, 50 k-points, spin-polarised): 37 to 81 s each on 4 vCPUs (Intel Xeon), summing to 5.9 min.", "r²SCAN+U search for the lowest filling of the orbitals, 2 runs (spin-polarised, light settings): 30 s (30 atoms, 9 k-points) and 9.3 min (15 atoms, 16 k-points) on 4 vCPUs (Intel Xeon).", "r²SCAN+U single point, 5 runs: from 12 s (15 atoms, 100 k-points, light settings) to 63 s (15 atoms, 50 k-points, spin-polarised) on 4 vCPUs (Intel Xeon), summing to 2.5 min.", "r²SCAN+U single point, 15 runs (spin-polarised): from 6 s (15 atoms, 100 k-points, light settings) to 32 s (30 atoms, 64 k-points, light settings) on 16 vCPUs, summing to 5.0 min.", "r²SCAN+U relaxation, 5 runs (spin-polarised): from 14 s (15 atoms, 100 k-points, 6 steps) to 49 s (30 atoms, 100 k-points, 2 steps) on 16 vCPUs, summing to 2.5 min.", "r²SCAN+U single point with band energies, 2 runs (30 atoms, 100 k-points, spin-polarised): 33 s (bands at 10 k-points) and 1.7 min (bands at 54 k-points) on 16 vCPUs (Intel Xeon).", "Together these used 3.8 vCPU-hours."]}}